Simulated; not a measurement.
{"formula": "CaSc2Au4In", "space_group": "R-3m", "property": "optical response and colour of a metal", "method": {"name": "r²SCAN", "program": "dft", "known_error": "In our tests on 21 metals, its reflectance near 633 nm missed the measured one by 4 percentage points in the median, but by 19 to 28 in copper, TiN and AuAl₂, and in an earlier test by 38 in VN."}, "notes": ["The spectrum is that of independent particles, without local fields or spin–orbit coupling. The free electrons' damping isn't calculated, but taken as 0.1 eV. The transitions between bands are smeared by 0.1 eV, and their lifetimes, which would smooth peaks and dips, are left out.", "A reflectance is a flat surface's at normal incidence, and the colour is that of its mirror reflection in daylight. They and ε are means over polarisations. The film is free-standing and has that mean ε, and the sunlight is AM1.5G. The sphere is far smaller than the wavelength, and a value for a range is a mean over photon energy.", "r²SCAN puts the filled d bands of Au too high, so any transitions from them begin too low, in a true metal by some tenths of an eV.", "The lowest plasmon is taken as the first energy at which ε₁ rises through zero with an ε₂ under 2, or under 5 if that zero is sharp. The strongest peak of energy loss can lie far higher. Over 8 eV ε₁ often grazes zero, so the plasmon can be many eV wide, and another zero could have counted. Its energy hasn't been tested against measurement."], "values": {"unscreened_plasma_energy_of_free_electrons_eV": 3.49, "least_unscreened_plasma_energy_over_polarisations_eV": 3.4, "polarisation_of_plasmon_and_onset": "none, as they are those of the mean ε", "lowest_plasmon_eV": 11.78, "interband_onset_eV": null, "reflectance_percent": {"450 nm": 51, "550 nm": 53, "633 nm": 58, "650 nm": 58}, "permittivity_at_633_nm": {"ε1": -5.7, "ε2": 16}, "interband_ε2": {"0.5 eV": 82, "0.75 eV": 79, "1 eV": 51, "1.25 eV": 31, "1.5 eV": 20, "2 eV": 15, "3 eV": 11, "5 eV": 6.0}, "plasmonic_quality_−ε1/ε2_at_633_nm": 0.36, "colour_CIELAB": {"L*": 78, "a*": 2, "b*": 3, "C*": 4}, "sunlight_absorbed_by_an_opaque_piece_percent": 37, "daylight_through_a_10_nm_film_percent": 31, "width_of_hyperbolic_range_eV": 0.0, "absorption_of_a_small_sphere_in_water_um2_per_um3": {"400 to 700 nm": 20, "700 to 1350 nm": 5.1}, "mean_interband_ε2_from_800_to_2500_nm": 52}, "structure": {"cell": {"a": 4.768, "c": 24.65}, "sites": [["Ca", "3a", 0, 0, 0], ["Sc", "6c", 0, 0, 0.2452], ["Au", "6c", 0, 0, 0.122], ["Au", "6c", 0, 0, 0.3829], ["In", "3b", 0, 0, 0.5]], "relaxed_in": "r²SCAN", "starting_structure": "a calculated one from the Alexandria database"}, "ground_state": {"method": "r²SCAN", "program": "dft", "energy_above_hull_meV_per_atom": 106, "magnetic_order": "none"}, "notes_on_the_results": {"notes": ["The free electrons' plasma energy is 3.49 eV (3.4 across c and 3.7 along c). The mean ε₁ first rises through zero at 0.52 eV, but with an ε₂ of 91 that is too damped to count as a plasmon. The lowest zero that is sharp, or has little loss, is the plasmon at 11.78 eV.", "Up to 8 eV, the mean ε₂ of the transitions between bands has a local peak of 7.7 at 6.1 eV. It is already over 1 at 0.3 eV, the lowest energy that is looked at, so no onset is given. A clear window, in which it stays under 1 just above the plasmon, is looked for only where the plasmon lies under 5 eV.", "Between 0.5 and 5 eV, a small sphere of it in water absorbs with its most prominent peak at 4.00 eV, where its cross-section for each volume is 63 μm² per μm³ and ε is −2.4 + 5.1i for the polarisation that absorbs most. The sphere's plasmon needs ε₁ near −3.5 and a small ε₂.", "From 4.02 eV to 4.68 eV, ε₁ is negative for one polarisation and positive for another, and that is the widest of several such stretches. But to count as hyperbolic it has to be larger in size than ε₂ in both, and no such range is 0.05 eV wide. Within that stretch it comes nearest at 4.22 eV, where ε is 1.3 + 6.0i across c and −1.0 + 4.7i along c."]}, "run_times": {"this_property": ["r²SCAN single point with independent-particle optics (8 atoms, 400 k-points, 123 bands, k·p interpolation between the k-points): 81 s on 4 vCPUs (AMD EPYC)."]}}